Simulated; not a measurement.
{"formula": "Cu2Cd3Br8", "space_group": "C2/m", "property": "orbital make-up of the electronic states", "method": {"name": "r²SCAN+rVV10, with Löwdin's projections of the states", "program": "our DFT code", "known_error": "In our tests on 61 crystals, our DFT code and VASP agreed within 0.05 eV on a centre and 1 point on a share nine times in ten, but another choice of orbitals often changes a share by 10 to 60% of itself, and typically moves a centre by 0.1 eV, or by 0.3 for an early metal's d and 0.7 for a metal's p."}, "notes": ["Our DFT code projects the states on free atoms' orbitals, made orthogonal by Löwdin's method, and our own script averages over energy, so counts and shares are approximate.", "A shell's centre is the mean energy of the middle 80% of its filled states, over all its element's atoms, and its marks are the means around their 10% and 90% points. Its count includes its share of the bonds, so a formally empty shell has one too.", "In our tests against measurement (in arXiv:1505.05245 and arXiv:2007.11150), r²SCAN put the d states of Zn and Cd 1.6 to 3.2 eV too high.", "Energies are from the valence-band top, and states are counted down to −12 eV, or −17 for Cd 4d and Br 4p. A shell may have gaps between its marks, so its centre is a mean and needn't be a level. Weight in a distant band can pull a mark far out, and the centre too.", "The shares of the highest filled and the lowest empty state are means over any states that are degenerate with them. Those within 0.3 eV can differ, since a flatter band nearby can outweigh that state.", "These states are calculated without spin–orbit coupling, which would split Br 4p.", "The remaining notes are on the crystal's structure and ground state.", "r²SCAN binds monovalent Cu in halides too weakly against divalent Cu and the metal, by 0.3 to 0.5 eV for each Cu atom in our tests against measurement. So it makes the real CuCl, CuBr and CuI unstable, and halides with less Cu too stable.", "r²SCAN+rVV10 puts Cu's and Ag's filled d levels too high, so such a compound's gap is typically 1 to 2 eV too narrow, and can close."], "caution": "Some of these results are doubtful; see the notes after them.", "values": {"filled_shells": {"Cu 3d": {"electrons_per_atom": 9.8, "centre_eV": -0.8, "lower_mark_eV": -2.7, "upper_mark_eV": -0.2}, "Cd 4d": {"electrons_per_atom": 10.0, "centre_eV": -8.51, "lower_mark_eV": -8.7, "upper_mark_eV": -8.3}, "Br 4p": {"electrons_per_atom": 5.6, "centre_eV": -3.18, "lower_mark_eV": -4.9, "upper_mark_eV": -1.5}}, "shares_within_0.3_eV_of_the_valence_band_top_percent": {"Cu 3d": 76, "Br 4p": 21, "the rest": 2}, "shares_within_0.3_eV_of_the_conduction_band_bottom_percent": {"Br 4p": 19, "Cu 3d": 2, "the rest": 80}, "shares_of_the_highest_filled_state_percent": {"Cu 3d": 68, "Br 4p": 31, "the rest": 1}, "shares_of_the_lowest_empty_state_percent": {"Br 4p": 15, "Cu 3d": 2, "the rest": 83}}, "structure": {"cell": {"a": 13.456, "b": 7.965, "c": 6.894, "beta": 110.08}, "sites": [["Cu", "4i", 0.3963, 0, 0.9308], ["Cd", "2a", 0, 0, 0], ["Cd", "4h", 0, 0.2525, 0.5], ["Br", "4i", 0.1248, 0, 0.75], ["Br", "4i", 0.3728, 0, 0.2568], ["Br", "8j", 0.1258, 0.2439, 0.2551]], "relaxed_in": "r²SCAN+rVV10", "starting_structure": "a calculated one from the Alexandria database"}, "ground_state": {"method": "r²SCAN+rVV10", "program": "our DFT code", "energy_above_hull_meV_per_atom": 18, "magnetic_order": "none"}, "notes_on_the_results": {"notes": ["The rest of the states lies in shells that aren't named, such as most elements' outer s, or in no orbital, as between the atoms. At the conduction-band bottom it is so large that the named shells are a poor description. Most metals' empty p shells aren't projected on, so their neighbours' counts and shares take in part of that weight."]}, "run_times": {"this_property": ["Our DFT code, r²SCAN+rVV10 single point with density of states (13 atoms, 4×4×4 k-mesh, 9×9×9 k-mesh for the density of states): 41 s on 16 vCPUs (Intel Xeon)."]}}